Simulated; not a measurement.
{"fragment": "Al(Me-amd)(CH3)", "formula": "AlC5H12N2", "abbreviations": {"Me-amd": "N,N'-dimethylacetamidinate, C4H9N2"}, "face": "Ru(10-15)", "about": "Part of a network of reactions for the thermal atomic layer deposition of Ru on itself. The slab was cut from the crystal at rev-vdW-DF2's lattice (a = 2.711, c = 4.276 Å), and is 7.2 Å thick, with its lowest 50% of atoms held. It has narrow (0001) terraces, between steps of both close-packed sorts. In rev-vdW-DF2's tests of this slab with Cl, CO and an adatom, a finer k-mesh than the energies' moved an energy of adsorption by up to 0.01 eV (0.6%), a wider cell (where the site was the same) by 0.01 eV (0.6%), and more held layers by 0.13 eV (7.0%), where the percentages are of those energies' mean size.", "method": "Plane-wave PAW DFT. rev-vdW-DF2 made the structures and vibrations, from starts that learned potentials proposed, and r²SCAN+rVV10, optB88-vdW and RPBE are single points on those structures. optB88-vdW is close kin to rev-vdW-DF2, so their agreement shows little, and RPBE has no dispersion, so it binds large fragments too weakly. A star marks what is adsorbed. Each fragment is alone in its cell on a clean face, where a film that grows is crowded and rough. Energies are electronic, with no zero-point energy unless they say so. The slab is Ru80, with its lowest 40 atoms held, in a cell of 1.35 nm² by 25 Å, with a dipole correction. Its k-mesh is 2×2 shifted for structures and 3×3 for energies, which are extrapolated from a Gaussian smearing of 0.2 eV. Each energy had a search for lower electronic states. rev-vdW-DF2's also tested for a magnet, and the other methods have spin only where it found one. Free molecules and solids were relaxed in rev-vdW-DF2 too, in cells and meshes of their own, and each method has one cutoff for them and the slab. Atoms count as bonded within 1.22 times the sum of their covalent radii plus 0.1 Å, and hollows of different stacking aren't told apart. Wavenumbers are with the slab held still, so by the reduced mass the stretch of a bond to one of its atoms is too low, by up to about half where that atom is much the lighter.", "search": "The learned potential PET-MAD relaxed 112 starts, which were made by docking it at random sites. It then tried 96 changes to the lowest. Another learned potential relaxed 144 more starts. DFT relaxed 5 of the proposed structures.", "known_errors": ["Against 9 binding energies of H, O and small molecules on Ru, Rh and Ir, derived from measurements, the mean absolute error was 0.33 eV (29% of the mean size) in rev-vdW-DF2, 0.49 (43%) in r²SCAN+rVV10, 0.33 (29%) in optB88-vdW and 0.29 (25%) in RPBE. In rev-vdW-DF2, all of them were too strong. RPBE's error is mostly that of NH₃ and two alkanes, which it binds too weakly or not at all. In rev-vdW-DF2, 7 differences between them of over 0.2 eV (0.61 on average) were 25% off, and 100% had the right sign. So rev-vdW-DF2 missed our pass mark (0.2 eV and 25%, with differences under 50% off and 85% right in sign). Trends between faces are barely tested. No measured case had a halogen, a precursor or a large ligand, or was on Mo or a compound.", "In all 26 whole reactions that were checked against tabulated enthalpies (of metal halides, carbonyls and RuO₄), all four methods put the way from the gaseous precursor to the film too far uphill, by a mean 1.6 to 1.9 eV a molecule (47% to 57% of the mean size). Their spread doesn't show this error, and how it's shared among the steps is unknown.", "A random 75 early fragments were searched again, about three times as hard and from another seed. In rev-vdW-DF2 that found a state over 0.1 eV lower (3% of a mean formation energy) in 6 of them, by at most 0.8 eV. The larger ones among them had had about 50 to 65 starts on PET-MAD, where later ones have 112."], "first_starts_that_became_something_else_on_PET-MAD": {"Al(Me-amd)* + CH3*": 7, "Al(CH3CNCH3)(CH3N)(CH3)*": 1}, "formation_energy_eV": {"reaction": "Al(solid) + 5 CH4(g) + 2 NH3(g) → Al(Me-amd)(CH3)* + 7 H2(g)", "rev-vdW-DF2": 0.6, "r²SCAN+rVV10": 0.84, "optB88-vdW": 0.44, "RPBE": 3.35, "range": "2.91 eV, 223% of their mean size (0.40 eV without RPBE)", "signs": "agree"}, "in_rev-vdW-DF2": {"bonded": "Al to 5 Ru; C to 1 Ru; N to 2 Ru", "bonds_to_the_slab_Å": {"Al1–Ru(s)": [2.55, 2.6, 2.62, 2.63, 2.79], "C2–Ru(s)": [2.19], "N16–Ru(s)": [2.1, 2.29]}, "own_bonds_Å": {"Al1–C2": 2.35, "Al1–N10": 1.98, "C6–N10": 1.47, "N10–C11": 1.32, "C11–C12": 1.5, "C11–N16": 1.39, "N16–C17": 1.49}, "bader_charge_e": 0.8, "bader_charges_e": {"Al1": 1.84, "C2": -0.44, "C6": 0.3, "N10": -1.33, "C11": 0.97, "C12": 0.01, "N16": -1.03, "C17": 0.3}, "work_function_eV": {"clean": 4.87, "with_it": 3.74}, "d_band_centre_of_the_bonded_atoms_when_clean_eV": -1.43, "largest_move_of_a_slab_atom_Å": 0.09, "wavenumbers_cm-1": "48 65 104 110 111 119 150 154 160 186 204 213 226 238 256 316 350 376 393 406 538 552 579 607 637 815 945 982 1011 1070 1080 1081 1103 1135 1178 1269 1338 1343 1374 1384 1391 1409 1420 1423 1429 1438 1447 1512 2798 2857 2905 2915 2937 2970 2978 2979 2989 3009 3026 3057", "poses_and_their_eV_above_it_on_the_structures_mesh": [["Al to 5 Ru; C to 1 Ru; N to 2 Ru", 0.0], ["Al to 5 Ru; N to 1 Ru (×2); C to 1 Ru", 0.15]], "structure_Å": "Al1 0.00 0.00 0.65; C2 0.86 1.81 1.87; H3 -0.07 1.37 2.30; H4 0.61 2.89 1.87; H5 1.67 1.60 2.60; C6 -1.39 -1.43 2.84; H7 -1.95 -2.32 2.53; H8 -2.01 -0.56 2.60; H9 -1.22 -1.46 3.93; N10 -0.11 -1.32 2.12; C11 0.79 -2.26 2.30; C12 0.51 -3.43 3.19; H13 0.36 -3.13 4.24; H14 -0.42 -3.92 2.85; H15 1.32 -4.17 3.13; N16 2.02 -2.20 1.63; C17 3.16 -2.26 2.59; H18 3.16 -1.35 3.22; H19 4.09 -2.28 2.01; H20 3.12 -3.15 3.23; Ru(s) -0.06 -1.29 -1.55; Ru(s) -0.37 1.46 -1.51; Ru(s) -2.44 -0.14 -0.70; Ru(s) 2.25 -1.06 -0.11; Ru(s) 1.88 1.68 -0.06; Ru(s) 2.43 -3.64 -0.10"}, "doubts": ["Some of these results are doubtful; see the notes after them."], "notes_on_the_results": {"doubts": ["In DFT 2 of its 5 starts didn't stay whole, and the lowest of those became Al(CH3)* + Me-amd*, so this minimum may be a high and short-lived one, whose energy is no guide to how strongly the face binds it."]}, "run_times": ["a search for a fragment's poses with the learned potential PET-MAD (100 atoms): 1,042 s on 16 vCPUs (Intel Xeon).", "relaxations with a learned potential, and not DFT (100 atoms): 36 s on one shared H100.", "rev-vdW-DF2 relaxation of a slab, 6 runs (80 to 100 atoms): 45 to 920 s each on 16 vCPUs (AMD EPYC, Intel Xeon).", "rev-vdW-DF2 single point on a slab, with a search for lower electronic states, 3 runs (80 to 100 atoms): 31 to 421 s each on 16 vCPUs (AMD EPYC).", "r²SCAN+rVV10 single point on a slab, with a search for lower electronic states, 2 runs (80 to 100 atoms): 170 to 312 s each on 16 vCPUs (AMD EPYC).", "optB88-vdW single point on a slab, with a search for lower electronic states, 2 runs (80 to 100 atoms): 45 to 154 s each on 16 vCPUs (AMD EPYC, Intel Xeon).", "RPBE single point on a slab, with a search for lower electronic states, 2 runs (80 to 100 atoms): 39 to 55 s each on 16 vCPUs (AMD EPYC, Intel Xeon).", "rev-vdW-DF2 force constants of an adsorbate by finite differences in the DFT code, 4 runs (100 atoms): 741 to 1,095 s each on 16 vCPUs (AMD EPYC, Intel Xeon)."]}